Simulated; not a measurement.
{"formula": "Mg2GaSbN4", "space_group": "Pmn2_1", "property": "point defect", "of": {"defect": "N vacancy", "site": ["N", "2a", 0, 0.3436, 0.1298]}, "method": {"name": "HSE06 supercell at one k-point, with the atoms held where r²SCAN left them after a search in PBEsol, and corrected for its size", "program": "VASP 6.6.1, with our DFT code for the band gap and the permittivities, and pydefect 0.10.1 for the correction", "known_error": "Seven anion vacancies' levels were 0.5 eV from measured ones on average."}, "notes": ["VASP then ran HSE06 on three of the defect's structures and on the perfect cell, with the atoms held. Those are the states that were stable in r²SCAN or might become so, and the hybrid hasn't tested any other charge. The valence-band top is the perfect cell's highest level, moved by r²SCAN's step from its k-point to the true top, and the gap of 2.6 eV is HSE06's by our DFT code. These values leave out spin–orbit coupling, which hardly changes the ground state's gap.", "The remaining notes are on the crystal's structure and ground state.", "The gap in r²SCAN is typically 20 to 30% too narrow, by our tests."], "caution": "Some of these results are doubtful; see the notes after them.", "values": {"host_band_gap_eV": 2.64, "stable_charges": [2, 1, 0], "further_charges_may_be_stable": true, "transition_levels": [{"charges": "+2/+1", "above_valence_band_eV": 0.09, "below_conduction_band_eV": 2.56}, {"charges": "+1/0", "above_valence_band_eV": 2.61, "below_conduction_band_eV": 0.03, "kind": "shallow donor"}]}, "structure": {"cell": {"a": 6.55, "b": 5.872, "c": 5.34}, "sites": [["Mg", "4b", 0.2497, 0.1658, 0], ["Ga", "2a", 0, 0.3377, 0.4949], ["Sb", "2a", 0, 0.6579, 0.9945], ["N", "2a", 0, 0.3436, 0.1298], ["N", "2a", 0, 0.6499, 0.6212], ["N", "4b", 0.2482, 0.1757, 0.6063]], "relaxed_in": "r²SCAN", "starting_structure": "a calculated one from the Alexandria database"}, "ground_state": {"method": "r²SCAN", "program": "our DFT code", "energy_above_hull_meV_per_atom": 0, "magnetic_order": "none"}, "notes_on_the_results": {"notes": ["Charges from +3 to +1 were calculated, in a supercell of 64 atoms whose images lie 10.3 Å apart. There, at one mean-value k-point, away from Γ, VASP relaxed eight defect structures with PBEsol, and then, with r²SCAN, the best at each charge that the defect held. A relaxation stops, often at its first step in the second functional, once it is predicted to gain under 4 meV more in the first or 8 meV in the second, and that gain is counted. One that runs out of steps may have up to 50 meV left. The size correction (after Kumagai and Oba) uses a static permittivity of 7.9 to 9.8 by axis. Of three sites it is on the one that is lowest at a charge of +3, by 0.15 and 0.28 eV in PBEsol. Its other charges were started only there, and on another site its levels may differ.", "As the Fermi level rises through the gap, the defect's charge goes from +2 to +1, then 0. (+2/+1) lies 0.09 eV above the valence-band top and 2.56 eV below the conduction-band bottom. (+1/0) is shallow: no supercell had that charge, and a hydrogen-like model with a calculated band mass of 0.2 free-electron masses binds it by roughly 0.034 eV. No negative state was found to be stable in the gap (but no starting structure put a second electron into the first one's distortion).", "Counting from the valence-band top, the study from r²SCAN's energies, in the same gap, has (+2/+1) at 0.16 eV; (+1/0) at 2.54 eV. That study's energy at a charge of 0 isn't plain r²SCAN's, whose self-interaction tends to spread a carrier. The trapped electron's energy is taken from its orbital, as calculated in the same structure without that carrier. Not all of that study's levels are settled.", "At a charge of +2, with one unpaired electron and 82% of the atoms' spin on one Sb and three N, its nearest Ga (at first 1.95 Å away) moves about 0.45 Å outwards, its nearest Sb (at first 1.98 Å away) moves about 0.05 Å outwards, and its 2 nearest Mg (at first 2.06 Å away) move about 0.25 Å outwards. At a charge of +1, its nearest Ga (at first 1.95 Å away) moves about 0.3 Å outwards, its nearest Sb (at first 1.98 Å away) moves about 0.15 Å inwards, and its 2 nearest Mg (at first 2.06 Å away) move about 0.15 Å outwards.", "No run was made at a charge of 0, so a deeper state there isn't ruled out. No run was made at a negative charge, since the search stops where PBEsol shows no level of the defect's own for more electrons, so such a state isn't ruled out. That near the valence-band top, and at so high a charge, (+2/+1) may not lie in the gap at all, given the error of the correction for the cell's size.", "A shallow level's depth isn't the hybrid's own, since the model takes its mass and permittivity from the study in r²SCAN. In the study in r²SCAN, the last hole at a charge of +2 is bound hardly more deeply, if at all, than one that traps itself in the perfect crystal, which gains perhaps 0.15 eV with its self-interaction avoided. So it may belong or pass to the host, and that charge may not be stable. HSE06 often makes so wide a gap too narrow, by a few tenths of an eV or, in the widest, by over 2 eV, so levels may lie further from one edge or both than is given, and one just inside the true gap may be missed."]}, "run_times": {"this_property": ["Our DFT code, r²SCAN single point (16 atoms, 48 k-points): 5 s on 4 vCPUs (AMD EPYC 9R45).", "Our DFT code, HSE06 single point with band energies (16 atoms, 54 k-points, bands at 2 k-points): 60 s on 16 vCPUs (AMD EPYC).", "Our DFT code, r²SCAN single point with band energies (16 atoms, 108 k-points, bands at 4 k-points): 16 s on 4 vCPUs (AMD EPYC).", "Our DFT code, r²SCAN DFPT Γ-point phonons, permittivity and Born charges with their ground state (16 atoms, 72 k-points, 336-point k-mesh for the density and further k-points of its own for the field's response): 1.8 min on 16 vCPUs (AMD EPYC).", "pydefect, finite-size charge corrections, 15 runs: 1 to 3 s each on 4 vCPUs, summing to 30 s.", "Its runs, timed or not, include those on the perfect crystal, and the semilocal search for the defect's structures."]}}